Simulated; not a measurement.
{"formula": "MnFe6Ga6", "space_group": "Immm", "property": "dilute substitutional solute", "of": {"solute": "S"}, "method": {"name": "r²SCAN supercell, relaxed in a fixed cell and corrected for its strain", "program": "dft", "known_error": "In pure non-magnetic metals, plain r²SCAN missed 22 measured heats of solution by 0.13 eV on average and up to 0.5, 32 changes of volume by 0.6 Å³ and up to 3.8, with transition metals' the worst, and 18 bindings with a vacancy by 0.07 eV and up to 0.2, and all three heats at saturation were 0.3 to 0.7 eV too high; no compound was checked; no magnet was checked in this functional."}, "notes": ["One atom of S took the place of one of Ga or Mn or Fe in a ferromagnetic supercell of 52 atoms that repeats every 9.8 Å, and the atoms were relaxed in the fixed cell. Each of six unlike sites was calculated.", "An element's sites are numbered in the order in which the structure lists them.", "The remaining notes are on the crystal's structure and ground state.", "r²SCAN can give a metal moments that are too large, or that the real one lacks, and can choose the wrong order."], "values": {"replaces": "Ga", "site": ["Ga", "4g", 0, 0.3086, 0], "heat_of_solution_from_its_element_eV": -0.51, "chemical_potential_of_the_replaced_atom_for_that_heat_from_its_element_eV": -0.14, "heat_of_solution_at_saturation_eV": 1.26, "change_of_volume_Å3_per_solute_atom": 0.0}, "structure": {"cell": {"a": 4.951, "b": 8.422, "c": 8.55}, "sites": [["Mn", "2a", 0, 0, 0], ["Fe", "4h", 0, 0.2536, 0.5], ["Fe", "8k", 0.25, 0.25, 0.25], ["Ga", "4g", 0, 0.3086, 0], ["Ga", "4i", 0, 0, 0.3364], ["Ga", "4j", 0.5, 0, 0.1699]], "relaxed_in": "r²SCAN", "starting_structure": "a calculated one from the Alexandria database"}, "ground_state": {"method": "r²SCAN", "program": "dft", "energy_above_hull_meV_per_atom": 0, "magnetic_order": "ferromagnetic"}, "notes_on_the_results": {"notes": ["Its heat of solution on Ga1 is −0.51 eV, counted from orthorhombic S₈ (space group Fddd), so dissolving it gives off heat. That is for the growth of the host that favours the solute most, with a chemical potential, counted from the element at 0 K, of −0.14 eV for Ga, in equilibrium with solid Fe₃Ga from the Materials Project and solid MnGa from the Materials Project. The heat would be 0.22 eV on Ga3, 0.31 eV on Ga2, 0.69 eV on Mn, 1.57 eV on Fe2 and 1.57 eV on Fe1, in the growth that favours each. So those differences needn't be site preferences. The S prefers the site of Ga1 to that of Mn by 1.39 eV where the host is grown poorest in Ga, the site of Ga1 to that of Mn by 1.16 eV where it is poorest in Mn, and the site of Ga1 to that of Mn by 1.27 eV where it is poorest in Fe. At saturation the heat on Ga1 is 1.26 eV, with chemical potentials, counted from the elements at 0 K, of −1.72 eV for S and −0.09 eV for Ga, in equilibrium with solid Fe₃Ga from the Materials Project, solid Fe₃Ga₄ from the Materials Project and solid MnS from the Materials Project. The higher the heat at saturation, the less dissolves.", "With the S on Ga1, relaxing moves the nearest atoms: 6 Fe by 0.02 Å inwards; 1 Mn by 0.27 Å inwards. The S ends 0.16 Å off the site, and as nearest neighbours has 1 Mn at 2.48 Å, 6 Fe at 2.54 Å and 1 Ga at 2.75 Å. By the cell's stress and the host's bulk modulus, each atom of S would hardly change the crystal's volume, by 0.0 Å³. The S has next to no moment. It changes the crystal's net moment by +0.97 μB.", "On Ga3 the S would change the volume by +1.7 Å³, and has 6 Fe at 2.40 to 2.52 Å, 2 Mn at 2.73 Å and 3 Ga at 2.95 to 3.12 Å. On Ga2 it would change the volume by +2.3 Å³, and has 6 Fe at 2.47 to 2.57 Å, 1 Mn at 2.71 Å and 3 Ga at 2.92 to 3.01 Å. On Mn it would change the volume by +7.5 Å³, ends 1.00 Å off the site, and has 1 Ga at 2.33 Å and 3 Fe at 2.46 to 2.58 Å. On Fe2 it would change the volume by +8.4 Å³, ends 0.68 Å off the site, and has 4 Fe at 2.28 to 2.71 Å, 3 Ga at 2.44 to 2.60 Å and 1 Mn at 2.55 Å.", "No site between the atoms was calculated. Each cell was relaxed again after the S had been pushed 0.3 Å off its place, so that no symmetry could hold it. That lowered the cell's energy by 1.05 eV for the lone S on Mn, 0.13 eV for the lone S on Fe2 and 0.06 eV for the lone S on Fe1, and the results above are for those forms. A lower form may still have been missed. Zero-point motion and the entropy of vibrations are left out."]}, "run_times": {"this_property": ["Choice of a supercell: 2 s on 16 vCPUs (AMD EPYC).", "r²SCAN single point (13 atoms, 864 k-points, spin-polarised): 62 s on 4 vCPUs (AMD EPYC 9R45).", "r²SCAN single point, 11 runs (spin-polarised): from 45 s (13 atoms, 864 k-points) to 19 min (52 atoms, 6×6×6 k-mesh) on 16 vCPUs, summing to 76 min.", "r²SCAN relaxation in a fixed cell, 21 runs (52 atoms, 3×3×3 k-mesh, spin-polarised): from 33 s (5 steps) to 10 min (9 steps) on 16 vCPUs, summing to 67 min.", "Together these used 38 vCPU-hours.", "Its runs, timed or not, include those on the perfect crystal, but not any shared ones behind its elements' energies and its competing phases."]}}